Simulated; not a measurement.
{"title": "GeH₄(g) + H* → GeH₃* + H₂(g), at a surface Si atom on H-covered Si(001)-2×1, strained by −1.5% in its plane", "sort": "exchange with a surface group", "process": "epitaxy on Si from the vapour, or its doping, pretreatment or contamination", "equation": "GeH₄(g) + H* → GeH₃* + H₂(g)", "surface": "H-covered Si(001)-2×1, strained by −1.5% in its plane: rows of dimers, eight to a cell. Each dangling bond bears H. The site is a surface Si atom. In the equation, * marks a group on the surface.", "molecules": ["germane"], "series": [{"series": "exchange with a surface group, as the strain changes (reaction: GeH₄(g) + H* → GeH₃* + H₂(g); crystal: Si; face: (001)-2×1; cover of the other sites: H; at a surface Si atom)", "what_changes": "the strain", "here": "strained by −1.5% in its plane"}, {"series": "exchange with a surface group, as the reaction changes (crystal: Si; face: (001)-2×1; cover of the other sites: H; strain: strained by −1.5% in its plane; at a surface Si atom)", "what_changes": "the reaction", "here": "GeH₄(g) + H* → GeH₃* + H₂(g)"}], "method": {"slab": "The slab has 7 atomic layers, and was built, before its strain, at the bulk's r²SCAN+rVV10 lattice constants. Its lowest two layers are held, as is the underside's ending of H. The top's reconstruction and cover were chosen, and weren't tested against others. For this record DFT relaxed all but the 64 held atoms of the slab's 160 (Si₁₁₂H₄₈), in a periodic cell of 15.14 by 15.14 Å at 90° (2.29 nm²) that is 30 Å high.", "dft": "Plane-wave PAW DFT in our DFT code, with a cutoff of 510 eV (around which the plane waves fade out), the single k-point (0.25, 0.25), Gaussian smearing of 0.02 eV and a dipole correction. Each gas is one molecule in a box, at the same cutoff. Structures were converged on r²SCAN+rVV10's own forces, to 0.03 eV/Å unless a doubt says otherwise, by our optimiser, in which a learned potential only chooses the next point. Each energy is then a single point with a search for lower electronic states, magnetic ones included. The values in HSE06-D3(BJ), rev-vdW-DF2, RPBE and ωB97M-V are such single points on r²SCAN+rVV10's structures, and not those methods' own minima or saddles. RPBE has no dispersion term, so can put a state that dispersion binds, as it does a large adsorbed molecule, far too high.", "search": "Paths were searched with the potential PET-MAD (PET-MAD-S 1.6, learned from r²SCAN without spin), with D3(BJ) added. From 2 choices of reacting atoms it relaxed 112 poses with the bonds half made, tried to climb from 16 of them to saddles, and drove the bonds from 10 other starts, and found 6 paths, repeats included. The choices were of these sorts: the two bonds swap partners; the molecule's Ge atom gives one of its own H atoms to the leaving group, and takes the surface's. 3 of the lowest paths were then tried in DFT. The record gives one that runs downhill from the gas if there is one, and otherwise the lowest, preferring those without side reactions. Each saddle has a negative curvature in DFT, and was followed down on both sides. A lower path, or another reaction altogether, may exist. Any barrier between the gas and the path's start wasn't searched for in DFT.", "clusters": "A value “on a cluster” is the slab's in ωB97M-V, plus the named method's less ωB97M-V's on H20GeSi9, which is cut from each structure around the reacting atoms, with H on its 12 cut bonds. A gas is its own cluster. Those runs are our DFT code's, all-electron and scalar-relativistic, with the functionals in x2c-TZVPPall with added diffuse functions, and with no counterpoise correction. CCSD(T) is on restricted Hartree–Fock orbitals, with a frozen core and frozen natural orbitals, in x2c-TZVPPall, and MP2 adds the step to x2c-QZVPPall with diffuse functions, without extrapolating. Whatever the cluster leaves out, such as most of a molecule's binding by dispersion, stays the hybrid's. As a test of the cut, the change from r²SCAN+rVV10 to ωB97M-V in the barrier differs by 0.01 eV between cluster and slab, or 0% of that value.", "zero_point_terms": "They are harmonic, from the vibrations of 11 atoms at and around the reacting bonds, with all the others held. Each is for r²SCAN+rVV10's own states, and needn't suit a method whose value is between others.", "warnings": "The optimiser's points go through the program's interface for dynamics, which can warn of a trajectory's energy whenever the search jumps to an unrelated structure. A real change of electronic state at a given structure shows against its single point, and is then listed as a doubt."}, "known_errors": ["This sort of step hasn't been checked against measurements. Where 17 of our saddles' energies from the gas were set against experiments, mostly for small molecules on silicon and metals, r²SCAN+rVV10 was off by 0.38 eV on average (70% of their mean size), and too low in 16. On the same structures the error was 0.30 eV (55%) in rev-vdW-DF2, 0.28 eV (51%) in RPBE.", "In 94 random steps of this kind, a second search with two to four times the tries found a path more than 0.1 eV lower, or one with no barrier, in 6, where barriers averaged 1.0 eV. Six slower ones hadn't ended, and neither search can find a mechanism that wasn't among its routes.", "On our structures, mostly of non-metals, VASP's single points repeated 133 of r²SCAN+rVV10's barriers to 0.008 eV on average (1% of their mean size), and 159 reaction energies to 0.012 eV (1%). A finer k-mesh moved such values by under 0.01 eV on average (under 1%), and by 0.17 eV at most.", "Energies are electronic ones, extrapolated to no smearing, with no zero-point, thermal or entropy terms and no spin–orbit coupling. They hold for this slab and coverage, and the slab's size wasn't varied for this case."], "doubts": ["Some of these results are doubtful; see the notes after them."], "reacting_bonds": {"site_and_mechanism": "the molecule's Ge atom gives one of its own H atoms to the leaving group, and takes the surface's", "bonds_to_form": ["Ge161–Si11", "Ge161–H159", "H163–H162"], "bonds_to_break": ["Ge161–H162", "Ge161–H163", "Si11–H159"]}, "outcome": "Three saddles were found on the path.", "values": [{"quantity": "barrier", "definition": "The energy of saddle 1 less that of the path's start. It's the path's largest rise from a minimum to a later saddle.", "eV": {"r²SCAN+rVV10": 2.09, "CCSD(T) on a cluster": 2.24, "HSE06-D3(BJ)": 2.17, "rev-vdW-DF2": 1.95, "RPBE": 1.98, "ωB97M-V": 2.27}, "agreement": "The slab's 4 methods with dispersion span 0.32 eV, or 15% of r²SCAN+rVV10's value.", "zero_point_term_to_add_eV": {"r²SCAN+rVV10": -0.12}}, {"quantity": "saddle's energy from the gas", "definition": "The energy of saddle 1 less that of the reactants apart. It's negative where the saddle lies below the gas's level.", "eV": {"r²SCAN+rVV10": 1.92, "CCSD(T) on a cluster": 2.0, "HSE06-D3(BJ)": 1.89, "rev-vdW-DF2": 1.77, "RPBE": 2.16, "ωB97M-V": 2.03}, "agreement": "The slab's 4 methods with dispersion agree on the sign, and span 0.26 eV, or 14% of r²SCAN+rVV10's value. RPBE, without dispersion, has the same sign as r²SCAN+rVV10.", "zero_point_term_to_add_eV": {"r²SCAN+rVV10": -0.09}}, {"quantity": "reverse barrier", "definition": "The energy of saddle 1 less that of the path's end. It's the largest such rise on the way back from the path's end.", "eV": {"r²SCAN+rVV10": 2.23, "CCSD(T) on a cluster": 2.34, "HSE06-D3(BJ)": 2.35, "rev-vdW-DF2": 2.15, "RPBE": 2.25, "ωB97M-V": 2.31}, "agreement": "The slab's 4 methods with dispersion span 0.20 eV, or 9% of r²SCAN+rVV10's value.", "zero_point_term_to_add_eV": {"r²SCAN+rVV10": -0.02}}, {"quantity": "largest rise", "definition": "Each method's own largest rise from one state to a later one, between the reactants and the products, among the states that it calculated. In r²SCAN+rVV10 it's from the path's start to saddle 1.", "eV": {"r²SCAN+rVV10": 2.09, "CCSD(T) on a cluster": 2.24, "HSE06-D3(BJ)": 2.17, "rev-vdW-DF2": 1.95, "RPBE": 2.16, "ωB97M-V": 2.27}, "agreement": "The slab's 4 methods with dispersion span 0.32 eV, or 15% of r²SCAN+rVV10's value.", "zero_point_term_to_add_eV": {"r²SCAN+rVV10": -0.12}}, {"quantity": "adsorption energy", "definition": "The energy of the path's start less that of the reactants apart. It's negative where the gas binds, before it reacts. Only places near the reacting sites were searched.", "eV": {"r²SCAN+rVV10": -0.17, "CCSD(T) on a cluster": -0.24, "HSE06-D3(BJ)": -0.28, "rev-vdW-DF2": -0.18, "RPBE": 0.18, "ωB97M-V": -0.25}, "agreement": "The slab's 4 methods with dispersion agree on the sign, and span 0.11 eV, or 65% of r²SCAN+rVV10's value. RPBE, without dispersion, has the opposite sign to r²SCAN+rVV10.", "zero_point_term_to_add_eV": {"r²SCAN+rVV10": 0.03}}, {"quantity": "reaction energy", "definition": "The energy of the products apart less that of the reactants apart. It's negative where the step releases energy. The surface after was relaxed from this path's end, and may not be in its lowest form.", "eV": {"r²SCAN+rVV10": -0.3, "CCSD(T) on a cluster": -0.3, "HSE06-D3(BJ)": -0.41, "rev-vdW-DF2": -0.34, "RPBE": -0.08, "ωB97M-V": -0.25}, "agreement": "The slab's 4 methods with dispersion agree on the sign, and span 0.16 eV, or 53% of r²SCAN+rVV10's value. RPBE, without dispersion, has the same sign as r²SCAN+rVV10.", "zero_point_term_to_add_eV": {"r²SCAN+rVV10": -0.11}}, {"quantity": "reaction energy before anything leaves", "definition": "The energy of the path's end less that of the reactants apart.", "eV": {"r²SCAN+rVV10": -0.32, "CCSD(T) on a cluster": -0.33, "HSE06-D3(BJ)": -0.46, "rev-vdW-DF2": -0.38, "RPBE": -0.09, "ωB97M-V": -0.29}, "agreement": "The slab's 4 methods with dispersion agree on the sign, and span 0.17 eV, or 53% of r²SCAN+rVV10's value. RPBE, without dispersion, has the same sign as r²SCAN+rVV10.", "zero_point_term_to_add_eV": {"r²SCAN+rVV10": -0.07}}, {"quantity": "desorption energy of what leaves", "definition": "The energy of the products apart less that of the path's end. It includes the surface's relaxation afterwards, and no barrier to it was searched for.", "eV": {"r²SCAN+rVV10": 0.02, "CCSD(T) on a cluster": 0.03, "HSE06-D3(BJ)": 0.05, "rev-vdW-DF2": 0.04, "RPBE": 0.0, "ωB97M-V": 0.03}, "agreement": "The slab's 4 methods with dispersion agree on the sign, and span 0.03 eV.", "zero_point_term_to_add_eV": {"r²SCAN+rVV10": -0.04}}], "rate_constants": {"about": "log₁₀ of rates in s⁻¹ over one saddle at one site, by harmonic transition-state theory. Each takes its method's energies, and r²SCAN+rVV10's quantum vibrations of the atoms that the zero-point terms cover, with those under 50 cm⁻¹ raised to that. The spread is that of the methods with dispersion. It isn't the whole error, since tunnelling, other paths, anharmonic motion and the other atoms' entropy are left out. None is given where a barrier is too low for the theory, or from a molecule that the method binds by under 3kT. They haven't been checked against measurements, and aren't rates of growth or etching.", "tables": [{"of": "From the gas over saddle 1. It's for a free site and an ideal gas at 1 Torr, and holds while adsorbed molecules mostly desorb again. None is given where they would mostly fill the site.", "rates": [{"celsius": 400, "log10_per_second": {"r²SCAN+rVV10": -9.5, "CCSD(T) on a cluster": -10.2, "HSE06-D3(BJ)": -9.3, "rev-vdW-DF2": -8.4, "RPBE": -11.3, "ωB97M-V": -10.3}, "spread_in_decades": 1.9}, {"celsius": 600, "log10_per_second": {"r²SCAN+rVV10": -6.1, "CCSD(T) on a cluster": -6.6, "HSE06-D3(BJ)": -6.0, "rev-vdW-DF2": -5.3, "RPBE": -7.5, "ωB97M-V": -6.7}, "spread_in_decades": 1.4}, {"celsius": 800, "log10_per_second": {"r²SCAN+rVV10": -3.9, "CCSD(T) on a cluster": -4.3, "HSE06-D3(BJ)": -3.8, "rev-vdW-DF2": -3.2, "RPBE": -5.1, "ωB97M-V": -4.4}, "spread_in_decades": 1.2}, {"celsius": 1000, "log10_per_second": {"r²SCAN+rVV10": -2.4, "CCSD(T) on a cluster": -2.7, "HSE06-D3(BJ)": -2.3, "rev-vdW-DF2": -1.8, "RPBE": -3.4, "ωB97M-V": -2.8}, "spread_in_decades": 1.0}]}, {"of": "From the path's start over saddle 1. The molecule can desorb instead, so this doesn't rank gases by how readily they react.", "rates": [{"celsius": 400, "log10_per_second": {"r²SCAN+rVV10": null, "CCSD(T) on a cluster": -2.7, "HSE06-D3(BJ)": -2.2, "rev-vdW-DF2": null, "RPBE": null, "ωB97M-V": -2.9}}, {"celsius": 600, "log10_per_second": {"r²SCAN+rVV10": null, "CCSD(T) on a cluster": null, "HSE06-D3(BJ)": 1.4, "rev-vdW-DF2": null, "RPBE": null, "ωB97M-V": null}}]}]}, "notes": ["Where two minima follow each other on the path, the saddle between them wasn't located. They can differ in conformation or in bonding."], "states": {"about": "All of these are r²SCAN+rVV10's, unless a key names another method. An atom's number is its place in the cell, and a bonded neighbour is any atom within about 1.3 times the sum of the covalent radii, which at a saddle can be a mere contact. Energies count from the surface before the step, with any arriving gas far away. An imaginary wavenumber is from DFT's curvature along a direction that the optimiser's model gave, so its size is a lower limit. Stiff vibrations are the harmonic ones above 1300 cm⁻¹, of the atoms around the reacting bonds alone. Bader's charges are left out where their basins were doubtful, and on a slab with covalent bonds between like atoms, where their signs can mislead. Löwdin's are on another scale, and are too positive by the electrons that their orbitals miss, as their mean shows. A slab's gap and edges are those of the whole thin slab at its k-points, surface states and underside included, so they aren't the material's own. Those points omit Γ, so they can overstate even the slab's gap, and serve only to compare states. Where a molecule has no bound empty level, its LUMO is a state of its box. The dipole is the whole cell's, and is positive where its positive end is on top.", "in_order": [{"state": "the surface before the step", "is": "a minimum", "lengths_Å": {"Si11–H159": 1.49}, "stiff_vibrations_per_cm": [2156, 2163], "bonded_neighbours_Å": {"Si11": "H159 1.49, Si23 2.34, Si27 2.34, Si12 2.40", "H159": "Si11 1.49"}, "loewdin_charges_e": {"Si11": 0.15, "H159": -0.04, "mean of all atoms": 0.04}, "gap_eV": {"r²SCAN+rVV10": 1.93, "HSE06-D3(BJ)": 2.41}, "band_edges_from_the_vacuum_eV": {"r²SCAN+rVV10": {"highest_filled": -5.28, "lowest_empty": -3.35}, "HSE06-D3(BJ)": {"highest_filled": -5.54, "lowest_empty": -3.13}}, "dipole_e_Å": 0.24}, {"state": "the arriving gas", "is": "a molecule of GeH₄", "lengths_Å": {"H163–H162": 2.48, "Ge161–H162": 1.52, "Ge161–H163": 1.52}, "stiff_vibrations_per_cm": [2165, 2175, 2176, 2176], "bonded_neighbours_Å": {"Ge161": "H162 1.52, H165 1.52, H164 1.52, H163 1.52", "H162": "Ge161 1.52", "H163": "Ge161 1.52"}, "loewdin_charges_e": {"Ge161": 0.39, "H162": -0.04, "H163": -0.04, "mean of all atoms": 0.04}, "homo_lumo_gap_eV": {"r²SCAN+rVV10": 8.5, "HSE06-D3(BJ)": 8.66}}, {"state": "the path's start", "is": "a minimum", "energy_eV": -0.17, "lengths_Å": {"Ge161–Si11": 4.62, "Ge161–H159": 3.49, "H163–H162": 2.48, "Ge161–H162": 1.52, "Ge161–H163": 1.52, "Si11–H159": 1.49}, "stiff_vibrations_per_cm": [2148, 2158, 2161, 2166, 2169, 2172], "bonded_neighbours_Å": {"Si11": "H159 1.49, Si23 2.34, Si27 2.34, Si12 2.40", "H159": "Si11 1.49", "Ge161": "H163 1.52, H162 1.52, H164 1.52, H165 1.52", "H162": "Ge161 1.52", "H163": "Ge161 1.52"}, "loewdin_charges_e": {"Si11": 0.15, "H159": -0.05, "Ge161": 0.36, "H162": -0.04, "H163": -0.04, "mean of all atoms": 0.04}, "gap_eV": {"r²SCAN+rVV10": 1.93, "HSE06-D3(BJ)": 2.41}, "dipole_e_Å": 0.25}, {"state": "saddle 1", "is": "a saddle", "energy_eV": 1.92, "lengths_Å": {"Ge161–Si11": 4.33, "Ge161–H159": 3.19, "H163–H162": 1.27, "Ge161–H162": 1.56, "Ge161–H163": 1.7, "Si11–H159": 1.49}, "angles_deg": {"H162–Ge161–Si11": 107, "H163–Ge161–Si11": 122, "H159–Si11–Ge161": 33, "H162–Ge161–H159": 94, "H163–Ge161–H159": 118, "Si11–H159–Ge161": 132, "Ge161–H162–H163": 73, "Ge161–H163–H162": 61}, "imaginary_wavenumber_per_cm": 1144, "stiff_vibrations_per_cm": [1590, 2061, 2108, 2135, 2159, 2168], "bonded_neighbours_Å": {"Si11": "H159 1.49, Si23 2.34, Si27 2.34, Si12 2.40", "H159": "Si11 1.49", "Ge161": "H164 1.53, H165 1.53, H162 1.56, H163 1.70", "H162": "Ge161 1.56", "H163": "Ge161 1.70"}, "loewdin_charges_e": {"Si11": 0.15, "H159": -0.05, "Ge161": 0.05, "H162": 0.09, "H163": 0.08, "mean of all atoms": 0.04}, "gap_eV": {"r²SCAN+rVV10": 1.93, "HSE06-D3(BJ)": 2.41}, "dipole_e_Å": 0.27}, {"state": "intermediate 1", "is": "a minimum", "energy_eV": 0.91, "lengths_Å": {"Ge161–Si11": 4.79, "Ge161–H159": 4.16, "H163–H162": 0.74, "Ge161–H162": 4.37, "Ge161–H163": 4.87, "Si11–H159": 1.49}, "other_bonds_since_the_reactants": "H157–Ge161 formed"}, {"state": "intermediate 2", "is": "a minimum", "energy_eV": 1.07, "lengths_Å": {"Ge161–Si11": 3.78, "Ge161–H159": 3.15, "H163–H162": 0.74, "Ge161–H162": 5.49, "Ge161–H163": 5.26, "Si11–H159": 1.49}, "other_bonds_since_the_reactants": "Si15–Ge161 and H157–Ge161 formed"}, {"state": "saddle 2", "is": "a saddle", "energy_eV": 1.49, "lengths_Å": {"Ge161–Si11": 2.83, "Ge161–H159": 2.29, "H163–H162": 0.74, "Ge161–H162": 4.57, "Ge161–H163": 4.41, "Si11–H159": 1.52}, "angles_deg": {"H162–Ge161–Si11": 58, "H163–Ge161–Si11": 60, "H159–Si11–Ge161": 54, "H162–Ge161–H159": 27, "H163–Ge161–H159": 33, "Si11–H159–Ge161": 93, "Ge161–H162–H163": 73, "Ge161–H163–H162": 98}, "imaginary_wavenumber_per_cm": 212, "stiff_vibrations_per_cm": [1850, 1939, 1967, 2162, 4394], "bonded_neighbours_Å": {"Si11": "H159 1.52, Si23 2.36, Si27 2.36, Si12 2.39, Ge161 2.83", "H159": "Si11 1.52", "Ge161": "H165 1.57, H164 1.59, Si15 2.81, Si11 2.83", "H162": "H163 0.74", "H163": "H162 0.74"}, "loewdin_charges_e": {"Si11": 0.18, "H159": -0.04, "Ge161": 0.15, "H162": 0.04, "H163": 0.03, "mean of all atoms": 0.04}, "gap_eV": {"r²SCAN+rVV10": 1.84, "HSE06-D3(BJ)": 2.29}, "dipole_e_Å": 0.16, "other_bonds_since_the_reactants": "Si15–Ge161 formed"}, {"state": "intermediate 3", "is": "a minimum", "energy_eV": 1.07, "lengths_Å": {"Ge161–Si11": 2.6, "Ge161–H159": 1.82, "H163–H162": 0.74, "Ge161–H162": 3.99, "Ge161–H163": 3.83, "Si11–H159": 1.6}}, {"state": "intermediate 4", "is": "a minimum", "energy_eV": 1.06, "lengths_Å": {"Ge161–Si11": 2.6, "Ge161–H159": 1.82, "H163–H162": 0.74, "Ge161–H162": 4.23, "Ge161–H163": 3.56, "Si11–H159": 1.6}}, {"state": "saddle 3", "is": "a saddle", "energy_eV": 1.14, "lengths_Å": {"Ge161–Si11": 2.43, "Ge161–H159": 1.71, "H163–H162": 0.74, "Ge161–H162": 4.48, "Ge161–H163": 4.07, "Si11–H159": 1.79}, "angles_deg": {"H162–Ge161–Si11": 101, "H163–Ge161–Si11": 104, "H159–Si11–Ge161": 45, "H162–Ge161–H159": 61, "H163–Ge161–H159": 61, "Si11–H159–Ge161": 88, "Ge161–H162–H163": 52, "Ge161–H163–H162": 120}, "imaginary_wavenumber_per_cm": 233, "stiff_vibrations_per_cm": [1508, 2026, 2061, 2165, 4413], "bonded_neighbours_Å": {"Si11": "H159 1.79, Si27 2.34, Si23 2.36, Si12 2.42, Ge161 2.43", "H159": "Ge161 1.71, Si11 1.79", "Ge161": "H164 1.54, H165 1.54, H159 1.71, Si11 2.43", "H162": "H163 0.74", "H163": "H162 0.74"}, "loewdin_charges_e": {"Si11": 0.18, "H159": 0.02, "Ge161": 0.04, "H162": 0.04, "H163": 0.04, "mean of all atoms": 0.04}, "gap_eV": {"r²SCAN+rVV10": 1.88, "HSE06-D3(BJ)": 2.35}, "dipole_e_Å": 0.19}, {"state": "the path's end", "is": "a minimum", "energy_eV": -0.32, "lengths_Å": {"Ge161–Si11": 2.37, "Ge161–H159": 1.53, "H163–H162": 0.74, "Ge161–H162": 4.35, "Ge161–H163": 3.8, "Si11–H159": 3.25}, "stiff_vibrations_per_cm": [2115, 2128, 2130, 2155, 4417], "bonded_neighbours_Å": {"Si11": "Si23 2.34, Si27 2.34, Si12 2.40, Ge161 2.37", "H159": "Ge161 1.53", "Ge161": "H165 1.53, H159 1.53, H164 1.53, Si11 2.37", "H162": "H163 0.74", "H163": "H162 0.74"}, "loewdin_charges_e": {"Si11": 0.04, "H159": -0.04, "Ge161": 0.25, "H162": 0.04, "H163": 0.03, "mean of all atoms": 0.04}, "gap_eV": {"r²SCAN+rVV10": 1.93, "HSE06-D3(BJ)": 2.41}, "dipole_e_Å": 0.23}, {"state": "the surface after the step", "is": "a minimum", "lengths_Å": {"Ge161–Si11": 2.37, "Ge161–H159": 1.53, "Si11–H159": 3.25}, "stiff_vibrations_per_cm": [2119, 2132, 2135, 2154], "bonded_neighbours_Å": {"Si11": "Si23 2.34, Si27 2.34, Si12 2.40, Ge161 2.37", "H159": "Ge161 1.53", "Ge161": "H165 1.53, H159 1.53, H164 1.53, Si11 2.37"}, "loewdin_charges_e": {"Si11": 0.04, "H159": -0.04, "Ge161": 0.25, "mean of all atoms": 0.04}, "gap_eV": {"r²SCAN+rVV10": 1.93, "HSE06-D3(BJ)": 2.41}, "band_edges_from_the_vacuum_eV": {"r²SCAN+rVV10": {"highest_filled": -5.29, "lowest_empty": -3.36}, "HSE06-D3(BJ)": {"highest_filled": -5.55, "lowest_empty": -3.14}}, "dipole_e_Å": 0.23}, {"state": "the leaving gas", "is": "a molecule of H₂", "lengths_Å": {"H163–H162": 0.74}, "stiff_vibrations_per_cm": [4430], "bonded_neighbours_Å": {"H162": "H163 0.74", "H163": "H162 0.74"}, "loewdin_charges_e": {"H162": 0.04, "H163": 0.04, "mean of all atoms": 0.04}, "homo_lumo_gap_eV": {"r²SCAN+rVV10": 10.91, "HSE06-D3(BJ)": 11.49}}]}, "structures": {"about": "Positions in Å of the reacting groups and the atoms that hold them, with the vacuum along +z. The slab is periodic in its plane, so two bonded atoms may be printed a cell apart. The minima and saddles are r²SCAN+rVV10's.", "the path's start": "Si11 8.27 7.57 15.10; Si12 10.67 7.57 15.09; Si15 8.28 11.36 15.10; Si23 7.67 5.68 13.85; Si27 7.67 9.46 13.87; H159 7.73 7.55 16.49; Ge161 5.42 9.59 18.12; H162 6.19 8.49 18.82; H163 3.93 9.43 18.41; H164 5.89 10.95 18.61; H165 5.65 9.49 16.62", "saddle 1": "Si11 8.28 7.56 15.10; Si12 10.67 7.57 15.09; Si15 8.28 11.36 15.09; Si23 7.67 5.68 13.85; Si27 7.67 9.46 13.87; H159 7.73 7.53 16.49; Ge161 6.01 9.64 18.15; H162 5.29 8.55 18.99; H163 4.38 9.27 18.47; H164 5.59 11.01 18.68; H165 5.56 9.48 16.69", "saddle 2": "Si11 8.30 7.55 15.11; Si12 10.69 7.56 15.10; Si15 8.29 11.38 15.11; Si23 7.67 5.67 13.84; Si27 7.65 9.47 13.89; H159 7.72 7.31 16.49; Ge161 8.06 9.47 17.16; H162 5.89 5.45 17.32; H163 5.39 5.97 17.14; H164 8.00 9.48 18.75; H165 6.50 9.46 16.92", "saddle 3": "Si11 8.25 7.59 15.10; Si12 10.67 7.55 15.09; Si15 8.26 11.37 15.10; Si23 7.68 5.69 13.84; Si27 7.66 9.48 13.85; H159 6.91 7.13 16.18; Ge161 7.58 8.18 17.36; H162 5.74 4.33 18.73; H163 5.40 4.98 18.60; H164 7.46 6.97 18.31; H165 6.19 8.84 17.34", "the path's end": "Si11 8.26 7.57 15.10; Si12 10.66 7.57 15.09; Si15 8.26 11.36 15.10; Si23 7.68 5.68 13.84; Si27 7.67 9.46 13.86; H159 5.97 7.04 17.34; Ge161 7.45 7.43 17.32; H162 5.80 3.79 19.04; H163 5.59 4.44 18.74; H164 8.23 6.37 18.08; H165 7.61 8.76 18.06"}, "notes_on_the_results": {"doubts": ["Another proposed path, which might be lower, came to nothing in DFT. A fragment took another site first."]}, "run_times": ["relaxations with the learned potential PET-MAD and D3(BJ) (160 atoms): 22 s on 8 vCPUs (AMD EPYC).", "search for the step's paths with the learned potential PET-MAD and D3(BJ) (165 atoms): 3,360 s on 16 vCPUs (AMD EPYC).", "r²SCAN+rVV10 relaxation in our DFT code, with the learned potential PET-MAD choosing the steps, 4 runs (160 to 165 atoms): 52 to 212 s each on 16 vCPUs (AMD EPYC, Intel Xeon).", "r²SCAN+rVV10 single point in our DFT code, with a search for lower electronic states, 13 runs (160 to 165 atoms): 106 to 696 s each on 16 vCPUs (AMD EPYC, Intel Xeon, Intel Xeon Platinum 8488C).", "r²SCAN+rVV10 relaxation of a molecule in our DFT code, with the learned potential PET-MAD choosing the steps, 2 runs (2 to 5 atoms): 18 to 33 s each on 8 vCPUs (AMD EPYC, Intel Xeon).", "r²SCAN+rVV10 single point of a molecule in our DFT code, with a search for lower electronic states, 2 runs (2 to 5 atoms): 19 to 42 s each on 8 vCPUs (AMD EPYC, Intel Xeon).", "r²SCAN+rVV10 search for saddles and their ends in our DFT code, with the learned potential PET-MAD choosing the steps (165 atoms): 4,134 s on 16 vCPUs (AMD EPYC).", "rev-vdW-DF2 single point of a molecule in our DFT code, with a search for lower electronic states, 2 runs (2 to 5 atoms): 11 to 56 s each on 8 vCPUs (AMD EPYC, Intel Xeon).", "RPBE single point of a molecule in our DFT code, with a search for lower electronic states, 2 runs (2 to 5 atoms): 6 to 7 s each on 8 vCPUs (AMD EPYC).", "HSE06-D3(BJ) single point of a molecule in our DFT code, with a search for lower electronic states, 2 runs (2 to 5 atoms): 13 to 16 s each on 8 vCPUs (AMD EPYC).", "ωB97M-V single point of a molecule in our DFT code, with a search for lower electronic states, 2 runs (2 to 5 atoms): 32 to 36 s each on 8 vCPUs (AMD EPYC).", "rev-vdW-DF2 single point in our DFT code, with a search for lower electronic states (160 atoms): 292 s on 16 vCPUs (Intel Xeon).", "RPBE single point in our DFT code, with a search for lower electronic states (160 atoms): 88 s on 16 vCPUs (Intel Xeon).", "HSE06-D3(BJ) single point in our DFT code, with a search for lower electronic states (160 atoms): 632 s on 16 vCPUs (AMD EPYC).", "a run of our DFT code that needed more memory, 2 runs (160 to 163 atoms): 1,175 to 2,297 s each on 16 vCPUs (Intel Xeon).", "ωB97M-V single point in our DFT code, with a search for lower electronic states (160 atoms): 6,197 s on 32 vCPUs (Intel Xeon).", "rev-vdW-DF2 single points on 6 structures in our DFT code, with a search for lower electronic states (165 atoms): 1,128 s on 16 vCPUs (AMD EPYC).", "RPBE single points on 6 structures in our DFT code, with a search for lower electronic states (165 atoms): 432 s on 16 vCPUs (AMD EPYC).", "HSE06-D3(BJ) single points on 6 structures in our DFT code, with a search for lower electronic states (165 atoms): 12,984 s on 16 vCPUs (Intel Xeon).", "ωB97M-V single points on 6 structures in our DFT code, with a search for lower electronic states (165 atoms): 15,266 s on 32 vCPUs (AMD EPYC 9755).", "r²SCAN+rVV10 force constants by finite differences in our DFT code, 7 runs (160 to 165 atoms): 759 to 4,887 s each on 16 vCPUs (Intel Xeon, Intel Xeon 6975P-C).", "r²SCAN+rVV10 force constants by finite differences in our DFT code, 2 runs (2 to 5 atoms): 24 to 53 s each on 8 vCPUs (AMD EPYC).", "single points of a molecule or a capped cluster in HSE06-D3(BJ), ωB97M-V, r²SCAN+rVV10, in a triple-zeta basis, in our DFT code, 9 runs (2 to 30 atoms): 4 to 97 s each on 8 vCPUs (AMD EPYC, AMD EPYC 9755).", "CCSD(T) of a molecule or a capped cluster in a triple-zeta basis, with MP2 in a quadruple-zeta one, in our DFT code, 7 runs (25 to 30 atoms): 122 to 694 s each on 32 vCPUs (AMD EPYC 9755, Intel Xeon).", "CCSD(T) of a molecule or a capped cluster in a triple-zeta basis, with MP2 in a quadruple-zeta one, in our DFT code, 2 runs (2 to 5 atoms): 3 to 5 s each on 8 vCPUs (AMD EPYC, AMD EPYC 9755)."]}